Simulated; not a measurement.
{"formula": "InP", "space_group": "F-43m", "property": "core-level shift in X-ray photoemission", "of": {"line": "P 2p", "reference": "CoP, in space group 62"}, "method": {"name": "r²SCAN without spin–orbit coupling, with a core electron taken out of one atom in a supercell of 32 atoms, and the valence electrons relaxed (ΔSCF). Our own script subtracts the reference crystal's result", "program": "VASP 6.6.1, with our DFT code and pydefect 0.10.1 for a charged supercell's images", "known_error": "In our tests on 31 lines of mostly covalent crystals with a gap and no oxygen or halogen, it missed the measured shifts by 0.3 eV on average, usually too high, and by about 0.9 in diamond, AlN and ZnS, while in ionic oxides most shifts were about 1 eV too high."}, "notes": ["The hole leaves the supercell charged. The screening part includes a correction of +0.23 eV for its periodic images, with the electrons' permittivity of 9.6 that our DFT code gives in r²SCAN.", "Counted from the valence band's top, as the known error's measurements of such crystals are too, a shift tells as much of that top as of the atom's charge. Counted from the Fermi level, as most spectra are, the line would lie higher by up to that top's real distance from the conduction band. The top is r²SCAN's, whose error differs between kinds of state, so a small shift between two crystals with unlike tops may be the functional's.", "A positive shift is a higher binding energy than the reference's. The initial-state part is from the level's depth in the ground state, and the screening part is positive where the hole is screened less well than in the reference. Satellites, vibrations and surfaces are left out.", "The level's depth is from the crystal's own cell, and the screening part from two runs of the supercell with the same settings, with the hole and without. There the hole's atom is a species of its own, and the others may have softer PAW files.", "The reference was calculated at its measured structure."], "caution": "The crystal's structure or ground state is in some doubt; see the notes after the results.", "structure": {"cell": {"a": 5.886}, "sites": [["In", "4a", 0, 0, 0], ["P", "4c", 0.25, 0.25, 0.25]], "relaxed_in": "r²SCAN+rVV10", "starting_structure": "a measured one from the Crystallography Open Database"}, "values": {"binding_energy_from_the_valence_band_top_eV": 127.63, "binding_energy_shift_eV": -1.87, "initial_state_part_eV": -2.19, "screening_part_eV": 0.31, "counted_from": "the valence band's top", "reference_counted_from": "the Fermi level"}, "ground_state": {"method": "r²SCAN+rVV10", "program": "our DFT code", "energy_above_hull_meV_per_atom": 0, "magnetic_order": "none"}, "notes_on_the_results": {"notes": ["The remaining notes are on the crystal's structure and ground state.", "At its size, the gap in r²SCAN+rVV10 is typically 20 to 40% too narrow, by our tests, and can be under half the real one."]}, "run_times": {"this_property": ["Our DFT code, r²SCAN DFPT permittivity and Born charges with their ground state (2 atoms, 9×9×9 k-mesh, 9×9×9 k-mesh for the density and further k-points of its own for the field's response): 10 s on 4 vCPUs (AMD EPYC).", "pydefect, image-charge correction: 1 s on 4 vCPUs (AMD EPYC).", "Its runs, timed or not, include those on its reference."]}}